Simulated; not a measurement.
{"formula": "Li5Tl2", "space_group": "R-3m", "property": "orbital make-up of the electronic states", "method": {"name": "r²SCAN, with Löwdin's projections of the states", "program": "our DFT code", "known_error": "In our tests on 61 crystals, our DFT code and VASP agreed within 0.05 eV on a centre and 1 point on a share nine times in ten, but another choice of orbitals often changes a share by 10 to 60% of itself, and typically moves a centre by 0.1 eV, or by 0.3 for an early metal's d and 0.7 for a metal's p."}, "notes": ["Our DFT code projects the states on free atoms' orbitals, made orthogonal by Löwdin's method, and our own script averages over energy, so counts and shares are approximate.", "A shell's centre is the mean energy of the middle 80% of its filled states, over all its element's atoms, and its marks are the means around their 10% and 90% points. Its count includes its share of the bonds, so a formally empty shell has one too.", "Energies are from the Fermi level, and states are counted down to −17 eV. A shell may have gaps between its marks, so its centre is a mean and needn't be a level. Weight in a distant band can pull a mark far out, and the centre too.", "Densities of states are of both spins, and are converged to about 5%, except beside narrow peaks and in dips. Those at the Fermi level are averaged over about 0.1 eV, so beside a steep edge they take in its tail.", "The rest of the states lies in shells that aren't named, such as most elements' outer s, or in no orbital, as between the atoms. Most metals' empty p shells aren't projected on, so their neighbours' counts and shares take in part of that weight.", "These states are calculated without spin–orbit coupling, which would split Tl 6p."], "structure": {"cell": {"a": 4.698, "c": 20.353}, "sites": [["Li", "3a", 0, 0, 0], ["Li", "6c", 0, 0, 0.146], ["Li", "6c", 0, 0, 0.2875], ["Tl", "6c", 0, 0, 0.4258]], "relaxed_in": "r²SCAN", "starting_structure": "a measured one from the Crystallography Open Database"}, "values": {"filled_shells": {"Tl 6s": {"electrons_per_atom": 1.5, "centre_eV": -6.59, "lower_mark_eV": -7.8, "upper_mark_eV": -3.6}, "Tl 6p": {"electrons_per_atom": 2.9, "centre_eV": -1.38, "lower_mark_eV": -3.7, "upper_mark_eV": -0.3}}, "states_at_the_fermi_level_per_eV_per_atom": 0.33, "mean_states_per_eV_per_atom_in_ranges_from_the_fermi_level": {"−1.5 to 0 eV": 0.39, "−0.3 to 0 eV": 0.36, "0 to 0.3 eV": 0.31, "0 to 1.5 eV": 0.22}, "shares_at_the_fermi_level_percent": {"Tl 6p": 80, "Tl 6s": 4, "the rest": 16}, "states_at_the_fermi_level_per_eV_per_atom_of_its_element": {"Tl 6s": 0.044, "Tl 6p": 0.92}}, "ground_state": {"method": "r²SCAN", "program": "our DFT code", "energy_above_hull_meV_per_atom": 0, "magnetic_order": "none"}, "notes_on_the_results": {"notes": ["Within 1.5 eV of the Fermi level the density of states, per eV and atom and averaged over about 0.1 eV, is highest (0.45) at −0.95 eV. It stays above half of that from −2.03 to +0.47 eV. Within 1.5 eV of the Fermi level it is lowest (0.16) at the upper end of that range."]}, "run_times": {"this_property": ["Our DFT code, r²SCAN single point with density of states (7 atoms, 9×9×9 k-mesh, 17×17×17 k-mesh for the density of states): 9 s on 16 vCPUs (AMD EPYC)."]}}